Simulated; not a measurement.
{"formula": "Sc2MgMo", "space_group": "Pmmm", "property": "orbital make-up of the electronic states", "method": {"name": "r²SCAN, with Löwdin's projections of the states", "program": "our DFT code", "known_error": "In our tests on 61 crystals, our DFT code and VASP agreed within 0.05 eV on a centre and 1 point on a share nine times in ten, but another choice of orbitals often changes a share by 10 to 60% of itself, and typically moves a centre by 0.1 eV, or by 0.3 for an early metal's d and 0.7 for a metal's p."}, "notes": ["Our DFT code projects the states on free atoms' orbitals, made orthogonal by Löwdin's method, and our own script averages over energy, so counts and shares are approximate.", "A shell's centre is the mean energy of the middle 80% of its filled states, over all its element's atoms, and its marks are the means around their 10% and 90% points. Its count includes its share of the bonds, so a formally empty shell has one too.", "Energies are from the Fermi level, and states are counted down to −17 eV. A shell may have gaps between its marks, so its centre is a mean and needn't be a level. Weight in a distant band can pull a mark far out, and the centre too.", "Densities of states are of both spins, and are converged to about 5%, except beside narrow peaks and in dips. Those at the Fermi level are averaged over about 0.1 eV, so beside a steep edge they take in its tail.", "The rest of the states lies in shells that aren't named, such as most elements' outer s, or in no orbital, as between the atoms. Most metals' empty p shells aren't projected on, so their neighbours' counts and shares take in part of that weight.", "The d shell of Sc is wide enough to take in part of the neighbours' states, so its weight in the filled states and at the Fermi level can be too high.", "The remaining notes are on the crystal's structure and ground state.", "r²SCAN can give a metal moments that are too large, or that the real one lacks, and can choose the wrong order."], "caution": "The crystal's structure or ground state is in some doubt; see the notes after the results.", "structure": {"cell": {"a": 3.32, "b": 3.389, "c": 7.554}, "sites": [["Sc", "2q", 0, 0, 0.291], ["Mg", "1f", 0.5, 0.5, 0], ["Mo", "1h", 0.5, 0.5, 0.5]], "relaxed_in": "r²SCAN", "starting_structure": "a calculated one from the Alexandria database"}, "values": {"filled_shells": {"Sc 3d": {"electrons_per_atom": 1.9, "centre_eV": -1.18, "lower_mark_eV": -2.5, "upper_mark_eV": -0.2}, "Mo 4d": {"electrons_per_atom": 5.6, "centre_eV": -1.27, "lower_mark_eV": -2.4, "upper_mark_eV": -0.3}}, "states_at_the_fermi_level_per_eV_per_atom": 1.07, "mean_states_per_eV_per_atom_in_ranges_from_the_fermi_level": {"−1.5 to 0 eV": 1.19, "−0.3 to 0 eV": 1.21, "0 to 0.3 eV": 0.88, "0 to 1.5 eV": 0.69}, "shares_at_the_fermi_level_percent": {"Sc 3d": 42, "Mo 4d": 30, "the rest": 29}, "states_at_the_fermi_level_per_eV_per_atom_of_its_element": {"Sc 3d": 0.89, "Mo 4d": 1.27}}, "ground_state": {"method": "r²SCAN", "program": "our DFT code", "energy_above_hull_meV_per_atom": 114, "magnetic_order": "antiferromagnetic"}, "notes_on_the_results": {"notes": ["Within 1.5 eV of the Fermi level the density of states, per eV and atom and averaged over about 0.1 eV, is highest (1.38) at −0.50 eV. It stays above half of that from −2.53 to +0.78 eV, which reaches beyond those 1.5 eV. Within 1.5 eV of the Fermi level it is lowest (0.40) at +1.45 eV.", "The remaining notes are on the crystal's structure and ground state.", "The crystal's structure is within 0.1 Å of space group P4/mmm.", "Against the structure on which the magnetic orders were first compared, the lowest one's relaxation strains the crystal by up to 2.6%."]}, "run_times": {"this_property": ["Our DFT code, r²SCAN single point with density of states (8 atoms, 330 k-points, 1,800-point k-mesh for the density of states, spin-polarised): 16 s on 16 vCPUs (AMD EPYC)."]}}